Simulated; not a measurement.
{"formula": "KAlP4O12", "space_group": "C2/m", "property": "relaxed structure and formation energy", "method": {"name": "r²SCAN", "program": "dft", "known_error": "On oxides and halides in our tests, it missed measured formation enthalpies by 0.07 eV per atom and volumes by 1% on average. Its competing phases and elements may have used any of our builds. Put on one zero, their energies agreed within 0.13 meV per atom in nine of ten, but about one magnetic run in fifty ended in another state."}, "notes": ["A learned potential took the relaxation's first steps, and DFT finished it. No distortion of lower symmetry was looked for, except any that an order of spins or orbitals brings, so the crystal may be unstable against one.", "The hull is built from a list of measured and predicted phases of these elements, in the same method. Most of those were relaxed by a learned potential and then loosely by DFT, which in a few left the potential's cell as it was.", "A label such as P1 counts that element's sites, in the structure's order.", "The formation energy is relative to bcc K, fcc Al, black P (measured enthalpies usually start from red P or else from white P, which lies higher) and O₂ molecules.", "Our list of phases has no other structure of this formula, so none was compared.", "The gap in r²SCAN is typically 20 to 30% too narrow, by our tests."], "values": {"formation_energy_eV_per_atom": -2.529, "energy_above_hull_meV_per_atom": 0, "cohesive_energy_eV_per_atom": 5.42, "band_gap_eV": 6.16, "gap_is_direct": true, "least_direct_gap_eV": 6.16, "density_g_per_cm3": 2.49, "volume_Å3_per_atom": 14.15, "magnetic_order": "none", "dimensions_of_bonding": 3, "is_polar": false, "nearest_neighbours_Å": {"P–O": 1.47, "Al–O": 1.86, "K–O": 2.76}, "neighbours": {"K": "10 O at 2.76 to 3.29 Å", "Al": "6 O (2 at 1.86 and 4 at 1.90 Å) [AlO₆ octahedron]", "P1 and P2": "4 O at 1.47 to 1.61 Å", "O1, O2 and O4": "2 P at 1.58 to 1.61 Å (123 to 139° apart)", "O3": "1 P at 1.47 Å and 3 K (1 at 2.76, 1 at 2.84 and 1 at 3.26 Å)", "O5 and O7": "1 P at 1.50 Å, 1 Al at 1.86 to 1.90 Å (P–O–Al 137 to 138°) and 1 K at 2.97 to 3.29 Å", "O6": "1 P at 1.49 Å and 1 Al at 1.90 Å (P–O–Al 133°)"}, "shortest_distances_of_other_pairs_Å": {"K–P": 3.49, "K–K": 3.59}, "lowest_mixture_of_other_formulas": [{"formula": "AlP3O9", "space_group": "P2_1/c", "share_of_atoms": 0.722, "formation_energy_eV_per_atom": -2.554, "structure_is_from": "the Materials Project"}, {"formula": "KPO3", "space_group": "P2_1/c", "share_of_atoms": 0.278, "formation_energy_eV_per_atom": -2.45, "structure_is_from": "the Materials Project"}], "energy_above_that_mixture_meV_per_atom": -4}, "measured": ["Measured at an unlisted temperature: a = 16.598 Å, b = 12.215 Å, c = 5.070 Å and β = 100.32° (Oudahmane et al., Acta Crystallographica E, 2010; COD 2226711). The relaxed volume is 0.7% larger. In the measured cell, the relaxed fractional coordinates put every atom within 0.04 Å of its measured place.", "Measured: volume 14.05 Å³/atom (296 K, diffraction)."], "structure": {"cell": {"a": 16.679, "b": 12.236, "c": 5.076, "beta": 100.49}, "sites": [["K", "4i", 0.0914, 0, 0.749], ["Al", "4e", 0.25, 0.25, 0], ["P", "8j", 0.0779, 0.2237, 0.1644], ["P", "8j", 0.1907, 0.3787, 0.4703], ["O", "4g", 0, 0.2862, 0], ["O", "4i", 0.3393, 0, 0.6005], ["O", "8j", 0.0546, 0.1224, 0.2854], ["O", "8j", 0.1073, 0.3155, 0.3885], ["O", "8j", 0.1405, 0.2168, 0.9858], ["O", "8j", 0.2198, 0.37, 0.7644], ["O", "8j", 0.2498, 0.3459, 0.2949]], "relaxed_in": "r²SCAN", "before_relaxation": {"source": "a measured one from the Crystallography Open Database", "space_group": "C2/m", "cell": {"a": 16.598, "b": 12.215, "c": 5.07, "beta": 100.32}, "sites": [["K", "4i", 0.0937, 0, 0.7481], ["Al", "4e", 0.25, 0.25, 0], ["P", "8j", 0.0778, 0.2237, 0.1648], ["P", "8j", 0.1902, 0.379, 0.4696], ["O", "4g", 0, 0.2853, 0], ["O", "4i", 0.3397, 0, 0.6007], ["O", "8j", 0.0547, 0.1226, 0.2866], ["O", "8j", 0.1071, 0.3159, 0.3873], ["O", "8j", 0.1406, 0.2161, 0.9868], ["O", "8j", 0.2194, 0.3696, 0.7634], ["O", "8j", 0.2497, 0.3465, 0.2942]]}}, "notes_on_the_results": {"notes": ["Its formula gives only the ratio of its atoms. Judged by their distances, some form P8O24 groups.", "Through its 6 O, Al shares corners with 6 P. Through its 4 O, P1 shares corners with 1 Al and 2 P (P–O–P 123 to 132°). Through its 4 O, P2 shares corners with 2 Al and 2 P (P–O–P 132 to 139°). That count leaves out K.", "The relaxed crystal is itself among the listed phases, one from the Materials Project, and the Materials Project or the COD lists a sample in its space group.", "No moments survive from a start with parallel spins.", "The band gap is direct, at Γ."]}, "run_times": {"relaxation_and_ground_state": ["The learned potential PET-MAD, first guess at the structure, which DFT may not use (36 atoms): 12 s on 4 vCPUs (Intel Xeon).", "r²SCAN single point, 2 runs (36 atoms): 12 s (24 k-points, spin-polarised) and 14 s (81 k-points) on 16 vCPUs (AMD EPYC).", "r²SCAN relaxation (36 atoms, 24 k-points, 7 steps): 14 s on 16 vCPUs (AMD EPYC).", "r²SCAN single point with band energies, 2 runs (36 atoms, 24 k-points): 12 s (bands at 13 k-points) and 28 s (bands at 52 k-points) on 16 vCPUs (AMD EPYC).", "Together these used 22 vCPU-minutes."]}}